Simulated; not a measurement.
{"formula": "FrNp2O6", "space_group": "P-1", "property": "effective masses", "method": {"name": "r²SCAN without spin–orbit coupling or phonons, as the bare bands' conductivity masses, averaged over each edge's carriers at 300 K", "program": "The DFT code and BoltzTraP2 26.3.1"}, "notes": ["A carrier's mass is the harmonic mean over directions.", "The distance to the next band is the least at one k-point, among the states within 0.1 eV of the edge.", "A density-of-states mass is that of one band with both spins which would hold as many carriers.", "The moments are held in their order, which a real crystal may have lost at 300 K. Another order, even of nearly the same energy, can halve or double a heavy mass.", "Values are capped at 50 mₑ. A heavier mass is only rough, and the interpolation's noise can make it far too light.", "In reality an actinide's 5f bands are much changed by spin–orbit coupling and by correlation, which are left out, so the figures for any edge that is made of them are only a rough guide.", "Coordinates of k are in the reciprocal axes of the conventional cell.", "The remaining notes are on the crystal's structure and ground state.", "Nearly all the compounds of Fr from which the hull is built are copies of like elements' compounds, so a missing competing phase is likelier than usual.", "A partly filled 5f shell has several states in r²SCAN, and a calculation can end in one that is up to 0.1 eV per atom above the lowest, with another gap and another ranking of the magnetic orders. An order of the 5f electrons can distort a crystal far more here than it really does: in our tests it strained a cubic one by 3.5%.", "The ground state's moments on neptunium are the spins alone, without the orbital moments that spin–orbit coupling brings. The real moments on neptunium, and their order, may be quite different, or they may vanish.", "r²SCAN puts the filled 5f levels of neptunium too high and the empty ones too low, so the real gap may be much wider than r²SCAN's, as it was by 1.5 to 2 eV in our tests of three dioxides.", "With spin–orbit coupling a gap in r²SCAN is usually too narrow, so it needn't be nearer the real one than the gap without.", "r²SCAN can choose the wrong magnetic order, or give one to a crystal that really has none."], "caution": "Some of these results are doubtful; see the notes after them.", "values": {"electron_mass_mₑ": 5.2, "electron_masses_by_direction_mₑ": {"at 21° from [111]": 2.6, "at 9° from c": 5.4, "at 19° from [1−10]": "over 50"}, "electron_density_of_states_mass_mₑ": 5.3, "effective_density_of_conduction_states_at_300_K_per_cm3": 3e+20, "conduction_bottom_at": "Γ", "distance_to_the_next_conduction_band_of_its_spin_eV": 0.02, "distance_to_the_conduction_bottom_of_the_other_spin_eV": 0.05, "hole_mass_mₑ": 23, "hole_masses_by_direction_mₑ": {"along [101]": 8.5, "at 13° from [1−1−1]": "over 50", "at 18° from the normal to the ac plane": "over 50"}, "hole_density_of_states_mass_mₑ": 12, "effective_density_of_valence_states_at_300_K_per_cm3": 1.1e+21, "valence_top_at": "zone-boundary point k = (0, 0, 0.5)", "distance_to_the_next_valence_band_of_its_spin_eV": 0.26, "distance_to_the_valence_top_of_the_other_spin_eV": 0.05}, "structure": {"cell": {"a": 7.9, "b": 7.912, "c": 7.914, "alpha": 90.11, "beta": 119.66, "gamma": 119.72}, "sites": [["Fr", "2i", 0.2496, 0.6248, 0.3842], ["Np", "1a", 0, 0, 0], ["Np", "1b", 0, 0, 0.5], ["Np", "1d", 0.5, 0, 0], ["Np", "1e", 0.5, 0.5, 0], ["O", "2i", 0.1303, 0.052, 0.3308], ["O", "2i", 0.2086, 0.9133, 0.6689], ["O", "2i", 0.2223, 0.2894, 0.0631], ["O", "2i", 0.2817, 0.9366, 0.0745], ["O", "2i", 0.2864, 0.3281, 0.7075], ["O", "2i", 0.3663, 0.6619, 0.9273]], "relaxed_in": "r²SCAN", "starting_structure": "a guess, made by putting other elements into another crystal's structure, with its cell estimated from like compounds, by learned potentials and a fit to DFT's volumes"}, "ground_state": {"method": "r²SCAN", "program": "dft", "energy_above_hull_meV_per_atom": 0, "magnetic_order": "ferrimagnetic"}, "notes_on_the_results": {"notes": ["Electrons, whose edge lies at Γ: 2.59 mₑ at 21° from [111], 5.37 at 9° from c and 160 at 19° from [1−10], with a harmonic mean of 5.19. Their density-of-states mass, that of one band with both spins which would hold as many carriers as all their valleys do, is 5.28 mₑ. At the edge's own wavevector, the next band of its spin lies 0.09 eV higher. Among the states within 0.1 eV of the edge, that vertical distance falls to about 0.02 eV. The other spin's edge lies about 0.05 eV higher.", "Holes, whose edge lies at the zone-boundary point k = (0, 0, 0.5): 8.53 mₑ along [101], 120 at 13° from [1−1−1] and 240 at 18° from the normal to the ac plane, with a harmonic mean of 23.1. Their density-of-states mass, that of one band with both spins which would hold as many carriers as all their valleys do, is 12.2 mₑ. At the edge's own wavevector, the next band of its spin lies 0.36 eV lower. Among the states within 0.1 eV of the edge, that vertical distance falls to about 0.26 eV. The other spin's edge lies about 0.05 eV lower.", "HSE06 puts the conduction bottom at zone-boundary point k = (0.5, −0.5, 0), so the electrons' masses may differ from these.", "HSE06 puts the valence top at zone-boundary point k = (0, 0.5, 0), so the holes' masses may differ from these.", "The gap of these bands, 1.05 eV, is well under HSE06's, 3.04, so their edges may be other states than the real ones, or have other shapes.", "The remaining notes are on the crystal's structure and ground state.", "The crystal's relaxation began in space group Fd-3m with 18 atoms in the primitive cell, and didn't keep that symmetry.", "Against the structure on which the magnetic orders were first compared, the lowest one's relaxation strains the crystal by up to 1.4% and shifts atoms by up to 0.26 Å."], "on_the_method": {"known_error": "We have no test on magnets or on bands as narrow as its electrons' and holes', whose masses depend strongly on the functional, and whose real carriers often hop as small polarons."}}, "run_times": {"this_property": ["r²SCAN single point with band energies, 4 runs (18 atoms, 5×5×5 k-mesh, spin-polarised): from 4.2 min (bands at 106 k-points) to 5.3 min (bands at 320 k-points) on 16 vCPUs (Intel Xeon), summing to 20 min.", "BoltzTraP2, band interpolation and Boltzmann transport (18 atoms, 16 bands, 378 irreducible k-points): 8 s on 4 vCPUs (Intel Xeon).", "Together these used 5.3 vCPU-hours."]}}